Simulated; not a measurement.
{"formula": "Ba2LaTaO6", "space_group": "P2_1/c", "property": "relaxed structure and formation energy", "method": {"name": "r²SCAN", "program": "dft", "known_error": "On oxides and halides in our tests, it missed measured formation enthalpies by 0.07 eV per atom and volumes by 1% on average. Its competing phases and elements may have used one too. Put on one zero, their energies agreed within 0.13 meV per atom in nine of ten, but about one magnetic run in fifty ended in another state."}, "notes": ["A learned potential took the relaxation's first steps, and DFT finished it. No distortion of lower symmetry was looked for, except any that an order of spins or orbitals brings, so the crystal may be unstable against one.", "The values with spin–orbit coupling rest on a further run, with no atom moved. All the others leave it out.", "The hull is built from a list of measured and predicted phases of these elements, in the same method. Most of those were relaxed by a learned potential and then loosely by DFT, which in a few left the potential's cell as it was.", "In our tests the cohesive energies of 22 transition metals missed by 0.4 eV per atom on average, and a compound carries its elements' errors in proportion.", "A label such as O1 counts that element's sites, in the structure's order.", "The formation energy is relative to bcc Ba, double hcp La, bcc Ta and O₂ molecules.", "In a wide-gap oxide of Ti, V, Nb, Ta, Mo or W, the gap in r²SCAN is typically 0 to 15% below the measured edge of absorption, by our tests."], "values": {"formation_energy_eV_per_atom": -3.376, "energy_above_hull_meV_per_atom": 0, "cohesive_energy_eV_per_atom": 6.68, "band_gap_eV": 4.13, "gap_is_direct": false, "least_direct_gap_eV": 4.23, "density_g_per_cm3": 7.08, "volume_Å3_per_atom": 16.19, "magnetic_order": "none", "formation_energy_with_spin_orbit_eV_per_atom": -3.375, "band_gap_with_spin_orbit_eV": 4.11, "least_direct_gap_with_spin_orbit_eV": 4.22, "dimensions_of_bonding": 3, "is_polar": false, "nearest_neighbours_Å": {"Ta–O": 2.0, "La–O": 2.39, "Ba–O": 2.7}, "neighbours": {"Ba": "12 O at 2.70 to 3.48 Å [distorted BaO₁₂ cuboctahedron]", "La": "6 O at 2.39 Å [LaO₆ octahedron, angles 87 to 93°]", "Ta": "6 O at 2.00 Å [TaO₆ octahedron]", "O1": "1 Ta at 2.00 Å, 1 La at 2.39 Å and 3 Ba (1 at 2.70, 1 at 3.02 and 1 at 3.16 Å)", "O2": "1 Ta at 2.00 Å, 1 La at 2.39 Å and 4 Ba (2 at 2.80 to 2.83 and 2 at 3.31 to 3.35 Å)", "O3": "1 Ta at 2.00 Å, 1 La at 2.39 Å and 4 Ba (2 at 2.76 to 2.87 and 2 at 3.21 to 3.44 Å)"}, "shortest_distances_of_other_pairs_Å": {"Ba–Ta": 3.69, "Ba–La": 3.71}, "lowest_mixture_of_other_formulas": [{"formula": "Ba4Ta2O9", "space_group": "P6_3/m", "share_of_atoms": 0.75, "formation_energy_eV_per_atom": -3.232, "structure_is_from": "the Materials Project"}, {"formula": "La2O3", "space_group": "P-3m1", "share_of_atoms": 0.25, "formation_energy_eV_per_atom": -3.683, "structure_is_from": "the Materials Project"}], "energy_above_that_mixture_meV_per_atom": -31}, "structure": {"cell": {"a": 6.165, "b": 6.097, "c": 10.537, "beta": 125.15}, "sites": [["Ba", "4e", 0.2585, 0.0067, 0.752], ["La", "2a", 0, 0, 0], ["Ta", "2d", 0.5, 0, 0.5], ["O", "4e", 0.2029, 0.0045, 0.2737], ["O", "4e", 0.3053, 0.7222, 0.0387], ["O", "4e", 0.3227, 0.2395, 0.5391]], "relaxed_in": "r²SCAN", "before_relaxation": {"source": "a calculated one from the Materials Project", "space_group": "P2_1/c", "cell": {"a": 6.15, "b": 6.092, "c": 10.536, "beta": 125.2}, "sites": [["Ba", "4e", 0.2572, 0.0092, 0.7517], ["La", "2a", 0, 0, 0], ["Ta", "2d", 0.5, 0, 0.5], ["O", "4e", 0.2059, 0.0058, 0.2733], ["O", "4e", 0.2986, 0.7184, 0.0362], ["O", "4e", 0.3234, 0.2429, 0.5368]]}}, "notes_on_the_results": {"notes": ["Through its 12 O, Ba shares faces with 6 Ba, 4 La and 4 Ta, and corners with 12 Ba. Through its 6 O, La shares faces with 8 Ba, and corners with 6 Ta. Through its 6 O, Ta shares faces with 8 Ba, and corners with 6 La.", "Another structure of this formula, one from the Materials Project in space group C2/m, is level with the crystal, and has nearly the same volume.", "The relaxed crystal is itself among the listed phases, one from the Materials Project, and the Materials Project or the COD lists a sample in its space group.", "No moments survive from a start with parallel spins.", "The band gap is indirect, from a point near k = (0.39, 0.34, −0.3) to Γ. The least direct gap lies at Γ. Here k is in the reciprocal axes of the conventional cell."]}, "run_times": {"relaxation_and_ground_state": ["The learned potential PET-MAD, first guess at the structure, which DFT may not use (20 atoms): 17 s on 4 vCPUs (Intel Xeon).", "r²SCAN single point, 2 runs (20 atoms): 10 s (24 k-points) and 19 s (36 k-points, spin-polarised) on 4 vCPUs (AMD EPYC).", "r²SCAN relaxation, 2 runs (20 atoms): 11 s (108 k-points, 2 steps) and 17 s (36 k-points, 9 steps) on 16 vCPUs (AMD EPYC).", "r²SCAN single point with band energies, 3 runs (20 atoms, 36 k-points): from 8 s (bands at 23 k-points) to 15 s (bands at 78 k-points) on 16 vCPUs (AMD EPYC), summing to 32 s.", "r²SCAN single point with band energies, 2 runs (20 atoms, 36 k-points): 13 s (bands at 15 k-points) and 14 s (bands at 8 k-points) on 4 vCPUs (AMD EPYC).", "r²SCAN+SOC single point with band energies (20 atoms, 24 k-points, bands at 14 k-points): 16 s on 16 vCPUs (AMD EPYC).", "Together these used 25 vCPU-minutes."]}}